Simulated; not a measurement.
{"series": "Crystals in I4/mmm with 2 Cu, 1 Tl and 2 X in the primitive cell: Hall coefficients", "what_changes": "the element X, and at times its site or the structure's type", "about": "These values are gathered from the members' own records, and the series may have further members that aren't given here. A pair of members is compared in the methods that have both. The methods disagree on it if two put it in opposite orders, each by more than any stated margin, and it's otherwise too close to tell if one is within that margin. Signs are counted likewise. A percentage is null where the mean size is within the margin. Agreement between methods doesn't show that they're right.", "quantities": [{"quantity": "the mean weak-field Hall coefficient at 295 K, for equal mean free paths, in 1e-10 m³/C", "methods_and_checks": ["Plane-wave PAW DFT, on perfect crystals at zero pressure, some of which may really be disordered, or stable only at another pressure or temperature. The main method is r²SCAN. Every method takes the main one's 0 K lattice. The transport is semiclassical, and the scattering isn't calculated: all states are assumed to have equal paths. The mean is a third of the Hall tensor's trace, and is negative for electrons. Our Hall coefficients missed their lab check, which was fixed beforehand for equal paths. In 15 nonmagnetic compounds at room temperature, two of them silicides and none an aluminide, the main method's differed from the measured ones by a median 59%, with one sign wrong, and 5 of 14 elements' signs were wrong too. For equal times the compounds' differed by 57%, with no sign wrong. With the phonons' own scattering they differed by 39%, with no sign wrong, in the 14 that gave a value. Most of the measurements are of films or were read off figures, and three doubtful ones were left out. Other studies of three of our worst misses, which we looked for only afterwards, differ from those used by up to tenfold and lie nearer to ours, so these figures may overstate our errors up to twofold."], "members": [{"member": "TlCu2S2 (I4/mmm)", "note": "In HSE06 the program warned of a possible lower state, with a gap or unpaired spins, though true metals can get that warning too. None was searched for. In r²SCAN its ρλ differs 3.4-fold between directions, so a polycrystal's Hall coefficient can lie far from this mean.", "r²SCAN": 3.93, "PBEsol": 3.82, "LAK": 3.82, "HSE06": 4.2, "r²SCAN with spin–orbit coupling": 3.96}, {"member": "TlCu2Se2 (I4/mmm)", "note": "In HSE06 the program warned of a possible lower state, with a gap or unpaired spins, though true metals can get that warning too. None was searched for. In r²SCAN its ρλ differs 3.6-fold between directions, so a polycrystal's Hall coefficient can lie far from this mean.", "r²SCAN": 2.55, "PBEsol": 2.54, "LAK": 2.58, "HSE06": 2.83, "r²SCAN with spin–orbit coupling": 2.7}, {"member": "TlCu2Te2 (I4/mmm)", "note": "In HSE06 the program warned of a possible lower state, with a gap or unpaired spins, though true metals can get that warning too. None was searched for. The mean Hall coefficient's sign depends on the scattering: r²SCAN's for equal paths is the opposite of that for equal times, and so may be wrong. In r²SCAN its bands' parts of the mean Hall coefficient for equal paths nearly cancel, so unequal scattering could change even its sign. In r²SCAN its ρλ differs 5.2-fold between directions, so a polycrystal's Hall coefficient can lie far from this mean.", "r²SCAN": 1.22, "PBEsol": 1.63, "LAK": 0.905, "HSE06": 1.27, "r²SCAN with spin–orbit coupling": 1.97}], "agreement": {"margin": 0.05, "all methods": {"on_each_member's_sign": {"agree": 3, "disagree": 0}, "on_each_pair's_order": {"agree": 3, "disagree": 0}}, "PBEsol against r²SCAN": {"on_each_member's_sign": {"agree": 3, "disagree": 0}, "on_each_pair's_order": {"agree": 3, "disagree": 0}, "mean_difference": 0.0967, "mean_absolute_difference_as_percent_of_the_mean_size": 6.9, "mean_absolute_difference_in_changes_between_members_as_percent_of_their_mean_size": 19.2}, "LAK against r²SCAN": {"on_each_member's_sign": {"agree": 3, "disagree": 0}, "on_each_pair's_order": {"agree": 3, "disagree": 0}, "mean_difference": -0.132, "mean_absolute_difference_as_percent_of_the_mean_size": 5.9, "mean_absolute_difference_in_changes_between_members_as_percent_of_their_mean_size": 12.7}, "HSE06 against r²SCAN": {"on_each_member's_sign": {"agree": 3, "disagree": 0}, "on_each_pair's_order": {"agree": 3, "disagree": 0}, "mean_difference": 0.2, "mean_absolute_difference_as_percent_of_the_mean_size": 7.8, "mean_absolute_difference_in_changes_between_members_as_percent_of_their_mean_size": 8.5}, "r²SCAN with spin–orbit coupling against r²SCAN": {"on_each_member's_sign": {"agree": 3, "disagree": 0}, "on_each_pair's_order": {"agree": 3, "disagree": 0}, "mean_difference": 0.31, "mean_absolute_difference_as_percent_of_the_mean_size": 12.1, "mean_absolute_difference_in_changes_between_members_as_percent_of_their_mean_size": 26.6}}}, {"quantity": "the mean weak-field Hall coefficient at 295 K, for equal relaxation times, in 1e-10 m³/C", "methods_and_checks": ["Plane-wave PAW DFT, on perfect crystals at zero pressure, some of which may really be disordered, or stable only at another pressure or temperature. The main method is r²SCAN. Every method takes the main one's 0 K lattice. The transport is semiclassical, and the scattering isn't calculated: all states are assumed to have equal times. The mean is a third of the Hall tensor's trace, and is negative for electrons. Our Hall coefficients missed their lab check, which was fixed beforehand for equal paths. In 15 nonmagnetic compounds at room temperature, two of them silicides and none an aluminide, the main method's differed from the measured ones by a median 59%, with one sign wrong, and 5 of 14 elements' signs were wrong too. For equal times the compounds' differed by 57%, with no sign wrong. With the phonons' own scattering they differed by 39%, with no sign wrong, in the 14 that gave a value. Most of the measurements are of films or were read off figures, and three doubtful ones were left out. Other studies of three of our worst misses, which we looked for only afterwards, differ from those used by up to tenfold and lie nearer to ours, so these figures may overstate our errors up to twofold."], "members": [{"member": "TlCu2S2 (I4/mmm)", "note": "In HSE06 the program warned of a possible lower state, with a gap or unpaired spins, though true metals can get that warning too. None was searched for. In r²SCAN its ρλ differs 3.4-fold between directions, so a polycrystal's Hall coefficient can lie far from this mean.", "r²SCAN": 2.12, "PBEsol": 1.83, "LAK": 2.2, "HSE06": 2.43, "r²SCAN with spin–orbit coupling": 2.37}, {"member": "TlCu2Se2 (I4/mmm)", "note": "In HSE06 the program warned of a possible lower state, with a gap or unpaired spins, though true metals can get that warning too. None was searched for. In r²SCAN its ρλ differs 3.6-fold between directions, so a polycrystal's Hall coefficient can lie far from this mean.", "r²SCAN": 0.884, "PBEsol": 0.609, "LAK": 0.787, "HSE06": 1.32, "r²SCAN with spin–orbit coupling": 0.984}, {"member": "TlCu2Te2 (I4/mmm)", "note": "In HSE06 the program warned of a possible lower state, with a gap or unpaired spins, though true metals can get that warning too. None was searched for. The mean Hall coefficient's sign depends on the scattering: r²SCAN's for equal paths is the opposite of that for equal times, and so may be wrong. In r²SCAN its bands' parts of the mean Hall coefficient for equal paths nearly cancel, so unequal scattering could change even its sign. In r²SCAN its ρλ differs 5.2-fold between directions, so a polycrystal's Hall coefficient can lie far from this mean.", "r²SCAN": -0.934, "PBEsol": -0.56, "LAK": -1.15, "HSE06": -0.887, "r²SCAN with spin–orbit coupling": -0.672}], "agreement": {"margin": 0.05, "all methods": {"on_each_member's_sign": {"agree": 3, "disagree": 0}, "on_each_pair's_order": {"agree": 3, "disagree": 0}}, "PBEsol against r²SCAN": {"on_each_member's_sign": {"agree": 3, "disagree": 0}, "on_each_pair's_order": {"agree": 3, "disagree": 0}, "mean_difference": -0.0637, "mean_absolute_difference_as_percent_of_the_mean_size": 23.8, "mean_absolute_difference_in_changes_between_members_as_percent_of_their_mean_size": 21.7}, "LAK against r²SCAN": {"on_each_member's_sign": {"agree": 3, "disagree": 0}, "on_each_pair's_order": {"agree": 3, "disagree": 0}, "mean_difference": -0.0777, "mean_absolute_difference_as_percent_of_the_mean_size": 10.0, "mean_absolute_difference_in_changes_between_members_as_percent_of_their_mean_size": 9.7}, "HSE06 against r²SCAN": {"on_each_member's_sign": {"agree": 3, "disagree": 0}, "on_each_pair's_order": {"agree": 3, "disagree": 0}, "mean_difference": 0.264, "mean_absolute_difference_as_percent_of_the_mean_size": 20.1, "mean_absolute_difference_in_changes_between_members_as_percent_of_their_mean_size": 12.7}, "r²SCAN with spin–orbit coupling against r²SCAN": {"on_each_member's_sign": {"agree": 3, "disagree": 0}, "on_each_pair's_order": {"agree": 3, "disagree": 0}, "mean_difference": 0.204, "mean_absolute_difference_as_percent_of_the_mean_size": 15.5, "mean_absolute_difference_in_changes_between_members_as_percent_of_their_mean_size": 5.3}}}, {"quantity": "the transverse magnetoresistance at 295 K, in 10 T and for a path of 10 nm, in %", "methods_and_checks": ["Plane-wave PAW DFT, on perfect crystals at zero pressure, some of which may really be disordered, or stable only at another pressure or temperature. The main method is r²SCAN. Every method takes the main one's 0 K lattice. The transport is semiclassical, and the scattering isn't calculated: all states are assumed to have equal paths. It's a mean over three axes at right angles, and has no lab check."], "members": [{"member": "TlCu2S2 (I4/mmm)", "note": "In HSE06 the program warned of a possible lower state, with a gap or unpaired spins, though true metals can get that warning too. None was searched for.", "r²SCAN": 0.88, "PBEsol": 0.99, "LAK": 0.8, "HSE06": 0.77, "r²SCAN with spin–orbit coupling": 0.86}, {"member": "TlCu2Se2 (I4/mmm)", "note": "In HSE06 the program warned of a possible lower state, with a gap or unpaired spins, though true metals can get that warning too. None was searched for.", "r²SCAN": 1.1, "PBEsol": 1.3, "LAK": 1.0, "HSE06": 0.97, "r²SCAN with spin–orbit coupling": 1.1}, {"member": "TlCu2Te2 (I4/mmm)", "note": "In HSE06 the program warned of a possible lower state, with a gap or unpaired spins, though true metals can get that warning too. None was searched for.", "r²SCAN": 1.1, "PBEsol": 1.2, "LAK": 1.1, "HSE06": 1.1, "r²SCAN with spin–orbit coupling": 0.97}], "agreement": {"margin": 0.01, "all methods": {"on_each_member's_sign": {"agree": 3, "disagree": 0}, "on_each_pair's_order": {"agree": 2, "disagree": 1}}, "PBEsol against r²SCAN": {"on_each_member's_sign": {"agree": 3, "disagree": 0}, "on_each_pair's_order": {"agree": 2, "disagree": 0, "too_close_to_tell": 1}, "mean_difference": 0.137, "mean_absolute_difference_as_percent_of_the_mean_size": 13.3, "mean_absolute_difference_in_changes_between_members_as_percent_of_their_mean_size": 45.5}, "LAK against r²SCAN": {"on_each_member's_sign": {"agree": 3, "disagree": 0}, "on_each_pair's_order": {"agree": 2, "disagree": 0, "too_close_to_tell": 1}, "mean_difference": -0.06, "mean_absolute_difference_as_percent_of_the_mean_size": 5.8, "mean_absolute_difference_in_changes_between_members_as_percent_of_their_mean_size": 45.5}, "HSE06 against r²SCAN": {"on_each_member's_sign": {"agree": 3, "disagree": 0}, "on_each_pair's_order": {"agree": 2, "disagree": 0, "too_close_to_tell": 1}, "mean_difference": -0.08, "mean_absolute_difference_as_percent_of_the_mean_size": 7.8, "mean_absolute_difference_in_changes_between_members_as_percent_of_their_mean_size": 59.1}, "r²SCAN with spin–orbit coupling against r²SCAN": {"on_each_member's_sign": {"agree": 3, "disagree": 0}, "on_each_pair's_order": {"agree": 2, "disagree": 0, "too_close_to_tell": 1}, "mean_difference": -0.05, "mean_absolute_difference_as_percent_of_the_mean_size": 4.9, "mean_absolute_difference_in_changes_between_members_as_percent_of_their_mean_size": 59.1}}}]}